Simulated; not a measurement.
{"formula": "LiH2PO3", "space_group": "Pna2_1", "property": "relaxed structure and formation energy", "method": {"name": "r²SCAN", "program": "dft", "known_error": "On oxides and halides in our tests, it missed measured formation enthalpies by 0.07 eV per atom and volumes by 1% on average. Its competing phases and elements may have used one too. Put on one zero, their energies agreed within 0.13 meV per atom in nine of ten, but about one magnetic run in fifty ended in another state."}, "notes": ["A learned potential took the relaxation's first steps, and DFT finished it. No distortion of lower symmetry was looked for, except any that an order of spins or orbitals brings, so the crystal may be unstable against one.", "The hull is built from a list of measured and predicted phases of these elements, in the same method. Most of those were relaxed by a learned potential and then loosely by DFT, which in a few left the potential's cell as it was.", "The formation energy leaves out zero-point energy, which matters with so much hydrogen.", "A label such as H1 counts that element's sites, in the structure's order.", "The formation energy is relative to bcc Li, H₂ molecules, black P (measured enthalpies usually start from red P or else from white P, which lies higher) and O₂ molecules.", "Our list of phases has no other structure of this formula, so none was compared.", "The gap in r²SCAN is typically 20 to 30% too narrow, by our tests."], "values": {"formation_energy_eV_per_atom": -1.77, "energy_above_hull_meV_per_atom": 2, "cohesive_energy_eV_per_atom": 4.36, "band_gap_eV": 7.77, "gap_is_direct": true, "least_direct_gap_eV": 7.77, "density_g_per_cm3": 2.03, "volume_Å3_per_atom": 10.25, "magnetic_order": "none", "dimensions_of_bonding": 3, "is_polar": true, "nearest_neighbours_Å": {"H–O": 1.02, "H–P": 1.4, "P–O": 1.5, "Li–O": 1.92}, "neighbours": {"Li": "4 O at 1.92 to 2.01 Å [LiO₄ tetrahedron, angles 104 to 114°]", "H1": "1 P at 1.40 Å", "H2": "1 O at 1.02 Å, facing 1 O at 1.53 Å (O–H···O 172°)", "P": "1 H at 1.40 Å and 3 O (1 at 1.50, 1 at 1.51 and 1 at 1.59 Å)", "O1": "1 P at 1.50 Å and 2 Li at 1.92 and 1.94 Å", "O2": "1 H at 1.02 Å, 1 P at 1.59 Å and 1 Li at 2.01 Å", "O3": "1 P at 1.51 Å and 1 Li at 1.93 Å"}, "shortest_distances_of_other_pairs_Å": {"Li–Li": 3.12}, "lowest_mixture_of_other_formulas": [{"formula": "LiH2PO4", "space_group": "Pna2_1", "share_of_atoms": 0.714, "formation_energy_eV_per_atom": -1.957, "structure_is_from": "the Materials Project"}, {"formula": "PH3", "space_group": "Pnma", "share_of_atoms": 0.143, "formation_energy_eV_per_atom": -0.032, "structure_is_from": "our own calculations"}, {"formula": "Li3PO4", "space_group": "Pmn2_1", "share_of_atoms": 0.143, "formation_energy_eV_per_atom": -2.588, "structure_is_from": "the Materials Project"}], "energy_above_that_mixture_meV_per_atom": 2}, "measured": ["Measured: density 2.02 g/cm³ (single crystal)."], "structure": {"cell": {"a": 11.033, "b": 5.048, "c": 5.154}, "sites": [["Li", "4a", 0.0796, 0.0141, 0], ["H", "4a", 0.1282, 0.5762, 0.396], ["H", "4a", 0.1599, 0.5013, 0.8632], ["P", "4a", 0.1537, 0.32, 0.4836], ["O", "4a", 0.0693, 0.1218, 0.3614], ["O", "4a", 0.1229, 0.3337, 0.7852], ["O", "4a", 0.2124, 0.771, 0.9414]], "relaxed_in": "r²SCAN", "before_relaxation": {"source": "a calculated one from the Materials Project", "space_group": "Pna2_1", "cell": {"a": 11.176, "b": 5.135, "c": 5.26}, "sites": [["Li", "4a", 0.0793, 0.0189, 0], ["H", "4a", 0.1303, 0.5654, 0.3882], ["H", "4a", 0.1606, 0.5068, 0.8568], ["P", "4a", 0.1554, 0.3151, 0.4831], ["O", "4a", 0.0718, 0.1159, 0.3655], ["O", "4a", 0.1238, 0.3376, 0.7799], ["O", "4a", 0.2109, 0.7658, 0.944]]}}, "notes_on_the_results": {"notes": ["Through its 4 O, Li shares corners with 2 Li (Li–O–Li 108°) and 4 P. Through its 3 O, P shares corners with 4 Li.", "The relaxed crystal is itself among the listed phases, one from the Materials Project, and the Materials Project or the COD lists a sample in its space group.", "No moments survive from a start with parallel spins.", "The band gap is direct, at the zone-boundary point k = (0.5, 0.5, 0.5). The valence bands are as high at the zone-boundary point k = (0, 0.5, 0.5), to within 0.01 eV. Here k is in the reciprocal axes of the conventional cell."]}, "run_times": {"relaxation_and_ground_state": ["The learned potential PET-MAD, first guess at the structure, which DFT may not use (28 atoms): 21 s on 4 vCPUs (AMD EPYC).", "r²SCAN single point (28 atoms, 48 k-points, spin-polarised): 48 s on 4 vCPUs (AMD EPYC).", "r²SCAN single point (28 atoms, 144 k-points): 9 s on 16 vCPUs (AMD EPYC).", "r²SCAN relaxation (28 atoms, 48 k-points, 6 steps): 12 s on 16 vCPUs (AMD EPYC).", "r²SCAN single point with band energies, 2 runs (28 atoms, 32 k-points): 9 s (bands at 25 k-points) and 15 s (bands at 76 k-points) on 16 vCPUs (AMD EPYC).", "r²SCAN single point with band energies, 3 runs (28 atoms, 32 k-points): from 21 s (bands at 12 k-points) to 34 s (bands at 18 k-points) on 4 vCPUs (AMD EPYC), summing to 88 s.", "Together these used 22 vCPU-minutes."]}}